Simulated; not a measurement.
{"formula": "Ni4Pd5", "space_group": "I4/mmm", "property": "magnetic moments under pressure", "method": {"name": "r²SCAN, from cells of slightly less and more volume with the shape and atoms relaxed, at 0 K", "program": "dft", "known_error": "In our tests of r²SCAN on three strongly magnetic metals, the net moment's fall with pressure was within 12% of the measured one in two of them, but three times too small in YFe₂, and in 29 crystals whose d ln m/d ln V was 1 or more, another meta-GGA found no magnetic order in half, and typically differed by a factor of two in the rest."}, "notes": ["Those differ slightly, which adds to the error of any difference between the runs, and can by itself fail a check.", "The remaining notes are on the crystal's structure and ground state.", "r²SCAN can give a metal moments that are too large, or that the real one lacks, and can choose the wrong order."], "caution": "Some of these results are doubtful; see the notes after them.", "structure": {"cell": {"a": 7.889, "c": 3.839}, "sites": [["Ni", "8i", 0.3448, 0, 0], ["Pd", "2a", 0, 0, 0], ["Pd", "8h", 0.329, 0.329, 0]], "relaxed_in": "r²SCAN", "starting_structure": "a calculated one from the Alexandria database"}, "values": {"log_moment_slope_with_log_volume": 0.58, "hydrostatic_bulk_modulus_GPa": 181}, "ground_state": {"method": "r²SCAN", "program": "dft", "energy_above_hull_meV_per_atom": 38, "magnetic_order": "ferromagnetic"}, "notes_on_the_results": {"notes": ["With 2% less and more volume (steps of 0.02 in ln V), and the shape and atoms relaxed, in the same magnetic order, the pressure changes by +3.82 and −3.44 GPa, which is a bulk modulus of 181 GPa. Each 1% of volume changes a by 0.31% and c by 0.38%.", "The integral of the spin density's size, which is 0.65 μB per atom, changes by −1.16% when squeezed and by +1.16% when stretched, so d ln m/d ln V is 0.58. The net moment changes by −0.048 and +0.052 μB per formula unit.", "Its elastic constants didn't settle whether the structure is mechanically stable, and these results are for it with its symmetry kept.", "The remaining notes are on the crystal's structure and ground state.", "Another structure of this formula, one from Alexandria in space group Immm, lies 8 meV per atom below the crystal."]}, "run_times": {"this_property": ["r²SCAN relaxation in a fixed cell, 7 runs (9 atoms, 1,029 k-points, spin-polarised): from 18 s (1 step) to 45 s (4 steps) on 16 vCPUs (AMD EPYC), summing to 3.7 min.", "r²SCAN relaxation in a fixed cell, 2 runs (9 atoms, 1,029 k-points, spin-polarised): 3.4 min (1 step) and 10 min (4 steps) on 16 vCPUs (AMD EPYC).", "Together these used 4.6 vCPU-hours."]}}